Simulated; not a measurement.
{"formula": "K2(OH)Br", "space_group": "P2_1/m", "property": "large polarons", "method": {"name": "r²SCAN, by Fröhlich's model and Feynman's solution of it, from the band masses, the Born charges and the vibrations at Γ", "program": "dft", "known_error": "In our tests on six simple semiconductors and halides, the electrons' coupling lay within 20% of the value that follows from measurements in five (listed by Devreese, arXiv:cond-mat/0004497) and was half of it in CuCl (whose measured phonon we took from memory), and holes, edges of d or f bands and compounds of Pb, Bi or Po weren't tested."}, "notes": ["Spin–orbit coupling is left out. Where an edge is made of the levels of Br, other than s levels, it can change that carrier's mass severalfold, and the other values change with the mass.", "Masses are in electron masses, at the polar phonons' energy from each band edge, and α is the Fröhlich coupling. The model leaves out short-range forces, which can trap a carrier whatever its α.", "Here k is in the reciprocal vectors of the cell that is given.", "The remaining notes are on the crystal's structure and ground state.", "The gap in r²SCAN is typically 20 to 30% too narrow, by our tests."], "caution": "Some of these results are doubtful; see the notes after them.", "values": {"electron_frohlich_coupling": 3.57, "electron_polaron_binding_meV": 106, "electron_polaron_mass_m_e": 0.94, "hole_frohlich_coupling": null, "hole_polaron_binding_meV": null, "hole_polaron_mass_m_e": null, "mean_longitudinal_polar_phonon_meV": 28}, "structure": {"cell": {"a": 6.71, "b": 4.248, "c": 8.47, "beta": 108.15}, "sites": [["K", "2e", 0.205, 0.25, 0.3818], ["K", "2e", 0.2098, 0.25, 0.966], ["O", "2e", 0.8135, 0.25, 0.8281], ["H", "2e", 0.6622, 0.25, 0.7887], ["Br", "2e", 0.6784, 0.25, 0.3]], "relaxed_in": "r²SCAN", "starting_structure": "a calculated one from the Materials Project"}, "ground_state": {"method": "r²SCAN", "program": "dft", "energy_above_hull_meV_per_atom": 3, "magnetic_order": "none"}, "notes_on_the_results": {"notes": ["ε∞ is 2.40 and ε₀ is 5.67, and 1/ε∞ − 1/ε₀, as a mean over directions, is 0.241. The longitudinal polar modes that screen most lie between 14 and 70 meV. One mean stands for them only roughly.", "Electrons, at Γ: the conductivity mass is 0.43, and α uses ⟨√m⟩² = 0.43. Summed over the polar modes, α is 3.57, and with a mean phonon of 28 meV the length √(ħ/2mω) is 17.8 Å. The polaron is bound by 106 meV, and its mass is 0.94.", "Holes, at Γ: the conductivity mass is 2.8, and α uses ⟨√m⟩² = 3.5. Summed over the polar modes, α is 10.27, and with a mean phonon of 28 meV the length √(ħ/2mω) is 6.2 Å. The polaron is bound by 390 meV, and its mass is 1500. With the band's anisotropy, the coupling is taken to add to the polaron's mass as α = 13.65 would in a round band. By direction and band, the masses run from about 1.2 to 9.6 or more, so one mass stands for them only roughly. The polaron's binding and mass are unsure, since so strongly coupled a carrier may well trap itself and hop, which a large polaron's model doesn't describe. None of these numbers for the holes counts as a value, since in r²SCAN another valley at a point near k = (0.5, 0.45, 0), or a flat stretch of the band, lies within 0.05 eV of their edge, and the model leaves that out."]}, "run_times": {"this_property": ["r²SCAN DFPT Γ-point phonons, permittivity and Born charges with their ground state (10 atoms, 36 k-points, further k-points of its own for the field's response): 19 s on 16 vCPUs (AMD EPYC).", "r²SCAN single point with band energies (10 atoms, 36 k-points, bands at 105 k-points): 7 s on 16 vCPUs (AMD EPYC).", "r²SCAN single point with band energies, 3 runs (10 atoms, 36 k-points): from 10 s to 11 s (both of those: bands at 20 k-points) on 4 vCPUs (AMD EPYC), summing to 32 s.", "Together these used 9.1 vCPU-minutes."]}}